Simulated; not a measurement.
{"material": "amorphous Al₀.₆Y₀.₄O₁.₅ on GaAs", "family": "amorphous insulators on silicon, germanium and other cubic channels", "design": {"channel": "GaAs", "host": "Al", "guest": "Y", "share": 0.4, "nitrogen": 0}, "what": "one periodic stack of amorphous Al₀.₆Y₀.₄O₁.₅ and GaAs(001), with two interfaces", "formula": "Al35Ga48Y23As40O99", "method": "A stack is periodic, with two abrupt interfaces on GaAs(001), and has no native oxide, interlayer, hydrogen or fixed charge. Both of the channel's faces end in Ga. The insulator has just enough extra anions to take the electrons of the faces' cut bonds. The insulator was melted and quenched between the faces by the learned potential PET-MAD, with every mass set to 25 u, under restraints that keep the channel whole, its back bonds free of anions, the anions apart and the film unpolarised. Then r²SCAN relaxed it for up to about eight steps at one k-point, with the channel's inner planes held, and lined up the two sides by the potentials at their atoms. The insulator's edges are medians over 6 cells of the glass alone, which PET-MAD quenched and r²SCAN relaxed. They are from PBE0 with 1/ε∞ of exact exchange, in one snapshot of PET-MAD's zero-point and 300 K vibrations. The channel's edges are HSE06's at r²SCAN's lattice, with the valence edge raised as spin–orbit coupling raises r²SCAN's. The code is our DFT code, but for the channel's lattice and spin–orbit shift and the glass's ε∞, which are VASP's.", "check_against_measurements": {"summary": "This method failed its check, against internal photoemission from one group on 12 channels and photoemission from seven groups on silicon. Between channels, a change in the insulator's conduction edge over the channel's valence edge was 0.68 eV off (root mean square), where 0.5 was allowed and predicting no change gives 0.70. A change of insulator was 0.69 eV off for electrons, against 0.64, and 0.87 for holes, against 0.92. Without silica, both were about twice as far off as predicting no change. Against internal photoemission, the conduction edges of insulators other than silica lay 0.5 eV too low on silicon, on average, and 0.5 eV too high on germanium. Barriers for holes were 0.7 eV too high on average, and Al₂O₃'s and HfO₂'s on silicon 0.9 to 2.3 eV too high. Nine of the alloy channels weren't compared, SiGe among them. The channel's gap, which the barrier for electrons subtracts, is unchecked, as are the density, the permittivity and the bonds.", "properties": {}}, "caveats": ["The potential feels no long-range field, and it sets where the ions near the interface end up, and so the interface's dipole. Melting eight pairs again in r²SCAN moved their mean barriers by up to 0.7 eV, and the standard errors leave that out.", "A stack has a gap if r²SCAN gives it over 0.3 eV at its one k-point. The others are averaged in, and the mean is unsound if they are the majority.", "By our own rule, a cell is partly crystallised if its cations' strongest Bragg peak is over half a perfect crystal's. Glassy ones have 0.15 to 0.4 of it, and some lie between.", "The hybrid's gaps of these glasses can miss those of real films by about 2 eV either way. Silica's is 9.9 eV against a measured 8.9 (Afanas'ev and Stesmans, 2000)."], "against_photoemission": "This very pair wasn't compared. In the check's Al₂O₃ on GaAs, the insulator's conduction edge over the channel's valence edge is 0.12 eV below one group's measured value, and the barrier for holes is 1.19 eV above what follows from that group's gap of the insulator. This design may miss by another amount.", "this_stack": {"electron_barrier_ev": 2.135, "hole_barrier_ev": 3.27, "r2scan_gap_at_one_k_point_ev": 1.719}, "mean_of_all_stacks": {"electron_barrier_ev": 2.099, "hole_barrier_ev": 3.305, "percent_with_a_gap": 100.0}, "partly_crystallised": false, "strongest_bragg_peak_of_the_cations": 0.165, "mean_atom_of_the_channel_faces": {"bonds_to_insulator_anions": 2.0, "bonds_to_insulator_cations": 0.125, "bonds_along_the_face": 0.0, "share_with_under_four_bonds": 0.0}, "largest_force_left_ev_angstrom": 0.091, "quench_ps": 13.8, "structure_from_learned_potential": {"lattice_angstrom": [[11.336, 0.0, 0.0], [0.0, 11.336, 0.0], [0.0, 0.0, 32.402]], "sites_fractional": [["Ga", 0.0116, 0.0381, 0.4405], ["Ga", 0.2385, 0.2273, 0.4379], ["Ga", 0.0248, 0.5295, 0.4342], ["Ga", 0.2535, 0.7531, 0.4393], ["Ga", 0.4834, 0.9774, 0.4334], ["Ga", 0.8088, 0.3121, 0.4363], ["Ga", 0.5147, 0.5294, 0.4348], ["Ga", 0.7345, 0.7241, 0.4386], ["As", 0.1374, 0.3793, 0.3957], ["As", 0.3756, 0.1228, 0.3932], ["As", 0.1186, 0.8814, 0.3992], ["As", 0.3745, 0.6331, 0.392], ["As", 0.6319, 0.3819, 0.3972], ["As", 0.8811, 0.1433, 0.3942], ["As", 0.6303, 0.8704, 0.3941], ["As", 0.8781, 0.6296, 0.3919], ["Ga", 0.0089, 0.2585, 0.3494], ["Ga", 0.2471, 0.9981, 0.3509], ["Ga", 0.0015, 0.7563, 0.3507], ["Ga", 0.2553, 0.5017, 0.3496], ["Ga", 0.5054, 0.2525, 0.3514], ["Ga", 0.752, 0.0034, 0.3513], ["Ga", 0.5035, 0.755, 0.3489], ["Ga", 0.7533, 0.5021, 0.3496], ["As", 0.125, 0.125, 0.3061], ["As", 0.375, 0.375, 0.3061], ["As", 0.125, 0.625, 0.3061], ["As", 0.375, 0.875, 0.3061], ["As", 0.625, 0.125, 0.3061], ["As", 0.875, 0.375, 0.3061], ["As", 0.625, 0.625, 0.3061], ["As", 0.875, 0.875, 0.3061], ["Ga", 0.0, 0.0, 0.2624], ["Ga", 0.25, 0.25, 0.2624], ["Ga", 0.0, 0.5, 0.2624], ["Ga", 0.25, 0.75, 0.2624], ["Ga", 0.5, 0.0, 0.2624], ["Ga", 0.75, 0.25, 0.2624], ["Ga", 0.5, 0.5, 0.2624], ["Ga", 0.75, 0.75, 0.2624], ["As", 0.125, 0.375, 0.2187], ["As", 0.375, 0.125, 0.2187], ["As", 0.125, 0.875, 0.2187], ["As", 0.375, 0.625, 0.2187], ["As", 0.625, 0.375, 0.2187], ["As", 0.875, 0.125, 0.2187], ["As", 0.625, 0.875, 0.2187], ["As", 0.875, 0.625, 0.2187], ["Ga", 0.0, 0.25, 0.1749], ["Ga", 0.25, 0.0, 0.1749], ["Ga", 0.0, 0.75, 0.1749], ["Ga", 0.25, 0.5, 0.1749], ["Ga", 0.5, 0.25, 0.1749], ["Ga", 0.75, 0.0, 0.1749], ["Ga", 0.5, 0.75, 0.1749], ["Ga", 0.75, 0.5, 0.1749], ["As", 0.125, 0.125, 0.1312], ["As", 0.375, 0.375, 0.1312], ["As", 0.125, 0.625, 0.1312], ["As", 0.375, 0.875, 0.1312], ["As", 0.625, 0.125, 0.1312], ["As", 0.875, 0.375, 0.1312], ["As", 0.625, 0.625, 0.1312], ["As", 0.875, 0.875, 0.1312], ["Ga", 0.9978, 0.0043, 0.0853], ["Ga", 0.2507, 0.2526, 0.0879], ["Ga", 0.994, 0.5059, 0.0863], ["Ga", 0.2439, 0.7619, 0.0872], ["Ga", 0.5002, 0.9989, 0.0847], ["Ga", 0.7518, 0.2518, 0.0882], ["Ga", 0.5025, 0.5036, 0.086], ["Ga", 0.7444, 0.7515, 0.0826], ["As", 0.1321, 0.3909, 0.0454], ["As", 0.3697, 0.1289, 0.0439], ["As", 0.1264, 0.8902, 0.0391], ["As", 0.3736, 0.6417, 0.0444], ["As", 0.6445, 0.3841, 0.0431], ["As", 0.8813, 0.1434, 0.041], ["As", 0.6331, 0.8888, 0.036], ["As", 0.8738, 0.6223, 0.0358], ["Ga", 0.0171, 0.2731, 0.9988], ["Ga", 0.2224, 0.0482, 0.9914], ["Ga", 0.0179, 0.7448, 0.9973], ["Ga", 0.2329, 0.5362, 0.0022], ["Ga", 0.5244, 0.2406, 0.0092], ["Ga", 0.7528, 0.0471, 0.9907], ["Ga", 0.49, 0.765, 0.9973], ["Ga", 0.7938, 0.462, 0.9867], ["O", 0.9384, 0.3875, 0.9625], ["Y", 0.5047, 0.1595, 0.9229], ["O", 0.035, 0.6415, 0.6821], ["Al", 0.0875, 0.3158, 0.7828], ["Y", 0.4948, 0.4862, 0.9349], ["O", 0.3426, 0.9634, 0.5354], ["O", 0.766, 0.6784, 0.5666], ["Al", 0.9599, 0.2229, 0.8609], ["Al", 0.1456, 0.6185, 0.5217], ["O", 0.5319, 0.0201, 0.4855], ["O", 0.3984, 0.7783, 0.8182], ["Al", 0.4565, 0.8975, 0.5078], ["Y", 0.1916, 0.1608, 0.9075], ["O", 0.8154, 0.6338, 0.7352], ["Al", 0.5268, 0.1437, 0.7691], ["O", 0.2054, 0.4737, 0.5289], ["O", 0.5011, 0.1741, 0.5864], ["O", 0.0552, 0.1997, 0.8161], ["O", 0.2371, 0.2536, 0.5745], ["O", 0.3451, 0.8492, 0.6137], ["O", 0.2287, 0.7342, 0.5402], ["O", 0.6598, 0.0768, 0.7784], ["Al", 0.3823, 0.2752, 0.5932], ["Al", 0.6692, 0.8035, 0.5622], ["Al", 0.6878, 0.5894, 0.764], ["O", 0.5647, 0.6831, 0.8727], ["O", 0.0173, 0.0901, 0.8873], ["Al", 0.4944, 0.8626, 0.6313], ["Y", 0.545, 0.5702, 0.5301], ["Al", 0.9248, 0.7023, 0.5726], ["O", 0.1628, 0.8866, 0.8054], ["Y", 0.0032, 0.9861, 0.828], ["O", 0.628, 0.619, 0.4632], ["O", 0.3012, 0.9964, 0.8641], ["O", 0.17, 0.4411, 0.6998], ["Al", 0.7083, 0.3444, 0.897], ["O", 0.9131, 0.4286, 0.4604], ["O", 0.6878, 0.1938, 0.9026], ["O", 0.2869, 0.6622, 0.6928], ["Y", 0.1167, 0.4028, 0.5886], ["O", 0.5833, 0.6892, 0.7469], ["O", 0.0922, 0.9338, 0.6519], ["O", 0.9597, 0.4201, 0.7845], ["O", 0.6098, 0.1197, 0.9809], ["O", 0.5607, 0.6604, 0.9599], ["Y", 0.542, 0.1527, 0.6543], ["O", 0.8311, 0.7971, 0.4732], ["O", 0.5396, 0.7826, 0.5328], ["Al", 0.5622, 0.7675, 0.9202], ["O", 0.7925, 0.6232, 0.6542], ["Al", 0.0192, 0.8011, 0.6726], ["Y", 0.2962, 0.5512, 0.7577], ["O", 0.4318, 0.0241, 0.7859], ["O", 0.6761, 0.4246, 0.541], ["Al", 0.0438, 0.3514, 0.6928], ["Y", 0.9498, 0.5947, 0.8233], ["O", 0.707, 0.4463, 0.9398], ["Al", 0.709, 0.7052, 0.8501], ["Y", 0.5939, 0.2405, 0.532], ["O", 0.8465, 0.1224, 0.833], ["Y", 0.4044, 0.3779, 0.84], ["O", 0.8907, 0.8462, 0.6967], ["O", 0.72, 0.1217, 0.6343], ["O", 0.4703, 0.3131, 0.9617], ["Y", 0.7049, 0.5031, 0.614], ["Al", 0.1008, 0.7825, 0.7712], ["O", 0.6335, 0.8935, 0.6068], ["O", 0.0358, 0.5415, 0.8839], ["O", 0.4684, 0.9783, 0.6669], ["O", 0.3571, 0.2144, 0.8757], ["O", 0.9834, 0.7698, 0.6179], ["O", 0.362, 0.5526, 0.8778], ["Al", 0.5649, 0.3847, 0.7148], ["Y", 0.6902, 0.7567, 0.6929], ["O", 0.3055, 0.2607, 0.4885], ["O", 0.4323, 0.8381, 0.94], ["O", 0.435, 0.3704, 0.5519], ["Al", 0.1735, 0.576, 0.6721], ["O", 0.9513, 0.8139, 0.9508], ["O", 0.2348, 0.3732, 0.7816], ["Al", 0.2627, 0.8627, 0.5671], ["O", 0.9151, 0.8984, 0.88], ["Y", 0.8833, 0.2192, 0.6124], ["Al", 0.2803, 0.8587, 0.8391], ["Al", 0.8608, 0.8671, 0.75], ["O", 0.3785, 0.2833, 0.6474], ["O", 0.7763, 0.2533, 0.4885], ["O", 0.1265, 0.1766, 0.9729], ["Al", 0.4382, 0.6434, 0.8423], ["Al", 0.892, 0.5827, 0.6924], ["Y", 0.2999, 0.2763, 0.7108], ["O", 0.9192, 0.0124, 0.7623], ["O", 0.5221, 0.7339, 0.6594], ["O", 0.9044, 0.0213, 0.6006], ["O", 0.7492, 0.9249, 0.5441], ["Al", 0.4155, 0.0959, 0.8392], ["O", 0.7451, 0.5965, 0.8132], ["O", 0.5325, 0.5737, 0.5955], ["O", 0.8293, 0.2331, 0.7454], ["Y", 0.0585, 0.0539, 0.7103], ["O", 0.3838, 0.8486, 0.4599], ["Al", 0.9757, 0.4139, 0.9083], ["Al", 0.8062, 0.1198, 0.7793], ["Al", 0.8666, 0.1576, 0.5186], ["Y", 0.7272, 0.0176, 0.8783], ["O", 0.1355, 0.1196, 0.4639], ["Al", 0.2986, 0.9175, 0.9188], ["O", 0.7532, 0.1489, 0.5569], ["O", 0.3363, 0.0553, 0.9463], ["O", 0.8731, 0.4088, 0.5961], ["O", 0.1298, 0.6439, 0.9751], ["O", 0.0433, 0.2803, 0.645], ["O", 0.9222, 0.031, 0.4921], ["Y", 0.283, 0.9038, 0.68], ["O", 0.0043, 0.5816, 0.548], ["O", 0.1449, 0.9606, 0.9366], ["Y", 0.4307, 0.5612, 0.653], ["O", 0.4216, 0.4485, 0.7154], ["O", 0.0745, 0.3071, 0.8914], ["O", 0.4286, 0.4875, 0.482], ["O", 0.6031, 0.4147, 0.663], ["O", 0.1345, 0.6385, 0.7849], ["Y", 0.2002, 0.6142, 0.9112], ["O", 0.9496, 0.7918, 0.7874], ["O", 0.1191, 0.8477, 0.7214], ["O", 0.5183, 0.2289, 0.7215], ["O", 0.6981, 0.8395, 0.9172], ["O", 0.2432, 0.0811, 0.7031], ["O", 0.5355, 0.0367, 0.8678], ["O", 0.7004, 0.8497, 0.8311], ["O", 0.1447, 0.9673, 0.5711], ["O", 0.685, 0.4357, 0.7477], ["O", 0.9679, 0.8316, 0.5461], ["Y", 0.8653, 0.4252, 0.5282], ["Al", 0.7455, 0.017, 0.5921], ["O", 0.8351, 0.6706, 0.8791], ["Al", 0.8466, 0.7899, 0.9121], ["O", 0.3032, 0.5023, 0.9532], ["O", 0.2475, 0.7902, 0.8873], ["O", 0.8593, 0.3498, 0.8766], ["O", 0.9102, 0.4287, 0.7012], ["Y", 0.2072, 0.111, 0.5303], ["Al", 0.8688, 0.8918, 0.5112], ["Al", 0.3313, 0.3976, 0.5118], ["O", 0.4389, 0.5402, 0.8018], ["O", 0.7114, 0.8818, 0.7416], ["O", 0.9717, 0.2487, 0.5438], ["O", 0.5653, 0.3917, 0.8787], ["Al", 0.0184, 0.9164, 0.5972], ["O", 0.1329, 0.6346, 0.4654], ["O", 0.0843, 0.2479, 0.7309], ["Y", 0.568, 0.8777, 0.7861], ["Al", 0.9852, 0.9696, 0.9261], ["Al", 0.8398, 0.3817, 0.7495], ["O", 0.8449, 0.0271, 0.9444], ["O", 0.222, 0.5253, 0.6239], ["O", 0.4685, 0.2306, 0.8072]]}, "structure_after_r2scan": {"lattice_angstrom": [[11.336, 0.0, 0.0], [0.0, 11.336, 0.0], [0.0, 0.0, 32.402]], "sites_fractional": [["Ga", 0.0037, 0.0274, 0.4414], ["Ga", 0.2326, 0.2125, 0.4399], ["Ga", 0.0136, 0.5163, 0.4347], ["Ga", 0.246, 0.7419, 0.4396], ["Ga", 0.4764, 0.9685, 0.4354], ["Ga", 0.7979, 0.3026, 0.4363], ["Ga", 0.5055, 0.5182, 0.4366], ["Ga", 0.7228, 0.7089, 0.4398], ["As", 0.1336, 0.3698, 0.3975], ["As", 0.3721, 0.1152, 0.3943], ["As", 0.1132, 0.874, 0.3999], ["As", 0.3701, 0.6257, 0.3928], ["As", 0.6254, 0.3764, 0.3969], ["As", 0.8769, 0.1371, 0.3947], ["As", 0.6249, 0.8634, 0.3959], ["As", 0.8717, 0.6228, 0.3924], ["Ga", 0.0053, 0.2539, 0.3499], ["Ga", 0.2431, 0.9932, 0.3511], ["Ga", 0.9965, 0.7506, 0.3509], ["Ga", 0.2499, 0.4956, 0.3502], ["Ga", 0.5006, 0.2477, 0.3513], ["Ga", 0.7476, 0.9982, 0.3519], ["Ga", 0.4991, 0.7506, 0.3495], ["Ga", 0.7486, 0.4976, 0.3495], ["As", 0.125, 0.125, 0.3061], ["As", 0.375, 0.375, 0.3061], ["As", 0.125, 0.625, 0.3061], ["As", 0.375, 0.875, 0.3061], ["As", 0.625, 0.125, 0.3061], ["As", 0.875, 0.375, 0.3061], ["As", 0.625, 0.625, 0.3061], ["As", 0.875, 0.875, 0.3061], ["Ga", 0.0, 0.0, 0.2624], ["Ga", 0.25, 0.25, 0.2624], ["Ga", 0.0, 0.5, 0.2624], ["Ga", 0.25, 0.75, 0.2624], ["Ga", 0.5, 0.0, 0.2624], ["Ga", 0.75, 0.25, 0.2624], ["Ga", 0.5, 0.5, 0.2624], ["Ga", 0.75, 0.75, 0.2624], ["As", 0.125, 0.375, 0.2187], ["As", 0.375, 0.125, 0.2187], ["As", 0.125, 0.875, 0.2187], ["As", 0.375, 0.625, 0.2187], ["As", 0.625, 0.375, 0.2187], ["As", 0.875, 0.125, 0.2187], ["As", 0.625, 0.875, 0.2187], ["As", 0.875, 0.625, 0.2187], ["Ga", 0.0, 0.25, 0.1749], ["Ga", 0.25, 0.0, 0.1749], ["Ga", 0.0, 0.75, 0.1749], ["Ga", 0.25, 0.5, 0.1749], ["Ga", 0.5, 0.25, 0.1749], ["Ga", 0.75, 0.0, 0.1749], ["Ga", 0.5, 0.75, 0.1749], ["Ga", 0.75, 0.5, 0.1749], ["As", 0.125, 0.125, 0.1312], ["As", 0.375, 0.375, 0.1312], ["As", 0.125, 0.625, 0.1312], ["As", 0.375, 0.875, 0.1312], ["As", 0.625, 0.125, 0.1312], ["As", 0.875, 0.375, 0.1312], ["As", 0.625, 0.625, 0.1312], ["As", 0.875, 0.875, 0.1312], ["Ga", 0.9983, 0.0015, 0.0852], ["Ga", 0.2502, 0.2516, 0.0887], ["Ga", 0.9945, 0.503, 0.0863], ["Ga", 0.2432, 0.7604, 0.0875], ["Ga", 0.5031, 0.9939, 0.0854], ["Ga", 0.7536, 0.2489, 0.088], ["Ga", 0.5032, 0.5014, 0.0865], ["Ga", 0.7464, 0.7465, 0.0825], ["As", 0.1281, 0.3816, 0.0459], ["As", 0.3706, 0.1245, 0.0467], ["As", 0.1234, 0.882, 0.0387], ["As", 0.3703, 0.6338, 0.0464], ["As", 0.641, 0.3783, 0.0433], ["As", 0.8768, 0.1333, 0.041], ["As", 0.6287, 0.8767, 0.0364], ["As", 0.8695, 0.6119, 0.036], ["Ga", 0.0139, 0.2592, 0.9996], ["Ga", 0.2272, 0.0413, 0.9967], ["Ga", 0.0132, 0.7314, 0.9976], ["Ga", 0.2307, 0.5269, 0.0044], ["Ga", 0.5232, 0.2311, 0.01], ["Ga", 0.7456, 0.0295, 0.992], ["Ga", 0.4838, 0.7496, 0.9978], ["Ga", 0.7871, 0.4444, 0.9867], ["O", 0.9317, 0.3716, 0.9634], ["Y", 0.4929, 0.1365, 0.9252], ["O", 0.0094, 0.6143, 0.6815], ["Al", 0.0699, 0.2851, 0.781], ["Y", 0.4865, 0.4672, 0.9348], ["O", 0.3354, 0.9397, 0.5382], ["O", 0.7528, 0.6548, 0.5661], ["Al", 0.9467, 0.1958, 0.8608], ["Al", 0.132, 0.597, 0.5208], ["O", 0.5218, 0.0085, 0.4889], ["O", 0.3857, 0.7497, 0.82], ["Al", 0.4489, 0.8797, 0.5089], ["Y", 0.1766, 0.1309, 0.9091], ["O", 0.8037, 0.6078, 0.7382], ["Al", 0.507, 0.1148, 0.7705], ["O", 0.1887, 0.4511, 0.5279], ["O", 0.4852, 0.1572, 0.5852], ["O", 0.0417, 0.1731, 0.8164], ["O", 0.2205, 0.231, 0.5745], ["O", 0.3298, 0.8184, 0.6146], ["O", 0.2172, 0.7088, 0.5412], ["O", 0.6407, 0.0471, 0.7797], ["Al", 0.3651, 0.2566, 0.5931], ["Al", 0.6572, 0.78, 0.5628], ["Al", 0.672, 0.5619, 0.7644], ["O", 0.5492, 0.6514, 0.8749], ["O", 0.0019, 0.0634, 0.8871], ["Al", 0.4782, 0.847, 0.6319], ["Y", 0.5311, 0.5484, 0.5332], ["Al", 0.9099, 0.6815, 0.5707], ["O", 0.1486, 0.8536, 0.8078], ["Y", 0.9898, 0.959, 0.8279], ["O", 0.6191, 0.603, 0.466], ["O", 0.2889, 0.968, 0.8664], ["O", 0.149, 0.4132, 0.6996], ["Al", 0.6967, 0.318, 0.8978], ["O", 0.9014, 0.4165, 0.4614], ["O", 0.6766, 0.1677, 0.9049], ["O", 0.2581, 0.6373, 0.6937], ["Y", 0.0953, 0.3789, 0.5865], ["O", 0.5679, 0.6633, 0.7485], ["O", 0.0768, 0.904, 0.6515], ["O", 0.9421, 0.3897, 0.7842], ["O", 0.6028, 0.1051, 0.9839], ["O", 0.553, 0.6399, 0.962], ["Y", 0.5325, 0.1408, 0.6531], ["O", 0.8209, 0.7756, 0.4753], ["O", 0.5263, 0.7613, 0.5343], ["Al", 0.5499, 0.7436, 0.9208], ["O", 0.7581, 0.5884, 0.6586], ["Al", 0.9998, 0.7736, 0.6717], ["Y", 0.2792, 0.5178, 0.7565], ["O", 0.4143, 0.9951, 0.7888], ["O", 0.6576, 0.4011, 0.5442], ["Al", 0.0236, 0.3231, 0.6917], ["Y", 0.9338, 0.5654, 0.8225], ["O", 0.6986, 0.4215, 0.9404], ["Al", 0.6931, 0.6729, 0.851], ["Y", 0.575, 0.215, 0.53], ["O", 0.831, 0.0947, 0.8332], ["Y", 0.3933, 0.3479, 0.8416], ["O", 0.8733, 0.8209, 0.6966], ["O", 0.7075, 0.0956, 0.6335], ["O", 0.4623, 0.2951, 0.9624], ["Y", 0.6847, 0.4631, 0.6165], ["Al", 0.0872, 0.7537, 0.7717], ["O", 0.6207, 0.8674, 0.6081], ["O", 0.0241, 0.5151, 0.8833], ["O", 0.4471, 0.9661, 0.665], ["O", 0.3433, 0.1868, 0.8782], ["O", 0.9627, 0.7456, 0.6173], ["O", 0.3481, 0.5224, 0.8787], ["Al", 0.5496, 0.3539, 0.7131], ["Y", 0.6693, 0.7343, 0.6937], ["O", 0.3054, 0.2393, 0.4903], ["O", 0.4212, 0.815, 0.9421], ["O", 0.4161, 0.3593, 0.5544], ["Al", 0.1472, 0.5481, 0.6723], ["O", 0.9395, 0.7886, 0.9507], ["O", 0.2197, 0.3388, 0.778], ["Al", 0.2513, 0.8374, 0.5676], ["O", 0.8994, 0.8722, 0.8801], ["Y", 0.8653, 0.1983, 0.6107], ["Al", 0.2682, 0.8309, 0.8408], ["Al", 0.8474, 0.8364, 0.7504], ["O", 0.3591, 0.2576, 0.6471], ["O", 0.7588, 0.2409, 0.4881], ["O", 0.1252, 0.1603, 0.9759], ["Al", 0.4225, 0.6132, 0.8427], ["Al", 0.8689, 0.5539, 0.6936], ["Y", 0.2802, 0.2442, 0.7087], ["O", 0.9027, 0.9836, 0.763], ["O", 0.4945, 0.7239, 0.6642], ["O", 0.8926, 0.0, 0.6005], ["O", 0.7366, 0.9019, 0.5448], ["Al", 0.4029, 0.0671, 0.842], ["O", 0.7266, 0.5639, 0.8143], ["O", 0.5206, 0.5535, 0.5998], ["O", 0.8074, 0.2038, 0.7463], ["Y", 0.0348, 0.0239, 0.7087], ["O", 0.3761, 0.8387, 0.4609], ["Al", 0.9631, 0.3888, 0.9078], ["Al", 0.7878, 0.0893, 0.7797], ["Al", 0.849, 0.1435, 0.5173], ["Y", 0.714, 0.992, 0.8795], ["O", 0.128, 0.1057, 0.4661], ["Al", 0.2833, 0.8921, 0.9209], ["O", 0.7362, 0.1265, 0.5556], ["O", 0.3246, 0.03, 0.9492], ["O", 0.8611, 0.3924, 0.5966], ["O", 0.1262, 0.6304, 0.9769], ["O", 0.0247, 0.255, 0.6437], ["O", 0.9078, 0.0162, 0.4923], ["Y", 0.265, 0.8798, 0.6796], ["O", 0.9901, 0.5619, 0.5467], ["O", 0.1302, 0.9356, 0.9351], ["Y", 0.3977, 0.558, 0.6518], ["O", 0.4147, 0.4338, 0.7098], ["O", 0.0599, 0.2783, 0.8931], ["O", 0.4178, 0.4709, 0.4832], ["O", 0.6069, 0.3399, 0.6625], ["O", 0.1208, 0.6084, 0.7845], ["Y", 0.1887, 0.5873, 0.9122], ["O", 0.9362, 0.7641, 0.7886], ["O", 0.0997, 0.8229, 0.7224], ["O", 0.4896, 0.204, 0.7242], ["O", 0.6861, 0.8149, 0.9188], ["O", 0.2198, 0.0539, 0.7038], ["O", 0.5218, 0.0091, 0.8716], ["O", 0.6818, 0.8178, 0.8329], ["O", 0.1346, 0.9429, 0.5718], ["O", 0.6674, 0.4097, 0.7466], ["O", 0.9556, 0.8135, 0.5461], ["Y", 0.8449, 0.4118, 0.5283], ["Al", 0.7331, 0.9939, 0.5916], ["O", 0.82, 0.642, 0.8799], ["Al", 0.8335, 0.7626, 0.9122], ["O", 0.3003, 0.489, 0.956], ["O", 0.2392, 0.7615, 0.8894], ["O", 0.8465, 0.3225, 0.8769], ["O", 0.8906, 0.4, 0.7011], ["Y", 0.2026, 0.0863, 0.531], ["Al", 0.8569, 0.8758, 0.5114], ["Al", 0.319, 0.3805, 0.5121], ["O", 0.4193, 0.5098, 0.8022], ["O", 0.698, 0.8533, 0.7435], ["O", 0.9499, 0.2356, 0.544], ["O", 0.5538, 0.3645, 0.8798], ["Al", 0.0046, 0.8926, 0.5963], ["O", 0.1221, 0.6202, 0.4655], ["O", 0.0599, 0.218, 0.7295], ["Y", 0.5532, 0.8494, 0.7872], ["Al", 0.9727, 0.9425, 0.9258], ["Al", 0.8211, 0.3518, 0.7491], ["O", 0.8368, 0.0044, 0.9462], ["O", 0.1979, 0.5029, 0.6239], ["O", 0.4598, 0.1989, 0.8111]]}, "definitions": "The barrier for holes is the channel's valence edge less the insulator's, and that for electrons is the insulator's conduction edge less the channel's. By our own rule, the glass's valence edge passes over one filled level for every 20 anions, which in oxides usually puts it 0.2 to 0.7 eV under the highest, and with nitrogen can put it further. Its conduction edge passes over up to as many empty levels that are spread over fewer than ten atoms.", "run_times": ["r²SCAN and HSE06 on the channel's crystal in our DFT code (8 atoms): 46 s on 16 vCPUs (Intel Xeon).", "melt, quench and vibrations of the glass with PET-MAD, 6 runs (110 atoms): 780 to 2,327 s each on 4 vCPUs (AMD EPYC, Intel Xeon).", "r²SCAN relaxation of the glass in our DFT code, 6 runs (110 atoms): 88 to 298 s each on 16 vCPUs (AMD EPYC, Intel Xeon).", "levels of the glass in our DFT code, once with HSE06 and twice with dielectric-dependent PBE0, 6 runs (110 atoms): 151 to 569 s each on 16 vCPUs (AMD EPYC).", "melt and quench of the insulator on the channel with PET-MAD, 10 runs (245 atoms): 569 to 1,278 s each on 16 vCPUs (AMD EPYC, Intel Xeon).", "r²SCAN relaxation of the stack in our DFT code, 10 runs (245 atoms): 190 to 806 s each on 16 vCPUs (AMD EPYC, Intel Xeon)."]}